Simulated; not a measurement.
{"material": "amorphous SiO₂/largely crystalline HfO₂ with an oxide layer of Rb, at 10.9×10¹⁴ cations/cm²", "family": "thinner and thicker dipole layers between amorphous silica and largely crystalline hafnia", "design": {"dopant": "Rb", "codopant": null, "share": 50, "cations": 12}, "added_cations_1e14_per_cm2": {"Rb": 10.88}, "method": "Learned potentials made this structure. NEP89 quenched the two films, and PET-MAD relaxed them, and then, with every mass set to 25 u, melted the middle of the stack at 5000 K, held it at 3200 K for 4.5 ps, cooled it to 1400 K in 9 ps and then to 100 K, and relaxed it. r²SCAN at 500 eV (PAW, Γ point, dipole correction) then relaxed it for up to 12 steps, towards 0.12 eV/Å. Atoms tagged 0 stayed where the potentials put them, and those tagged 2 moved as one body. The undoped stacks' and crystalline oxides' values were calculated beforehand in the DFT code, with the same PAW files. A threshold shift is the vacuum step of a blank, which is the same stack with a layer of HfO₂, less this stack's. The blank's layer has as many cations as this one. What HSE06 adds to the blank is taken from a blank with eight. No cell was tested for whether bonds still join the silica to the hafnia.", "check_against_measurements": "At this dose the method failed its check. With La, Al and Y, mean shifts from the blank were 0.37 V off, where predicting no shift gives 0.29, though the three came out in the measured order. From the stack with no layer, which wasn't the check's zero, they were 0.20 V off. The measured values were interpolated or scaled from other doses, and the other elements and quantities are unchecked at this one. No measured shift was compared for Rb.", "limits": "There is no silicon channel, gate metal or fixed charge, and the layer was put at the interface by hand. The potentials have no explicit long-range electrostatics. PET-MAD's energies favour large dipoles more than r²SCAN's do, so it probably exaggerates differences between layers. The slab's free faces can set its gap. The melt's height is fixed by an assumed volume for each oxide, which the added thickness mostly repeats.", "note": "This is one small glass. Its step scatters from glass to glass by 0.6 to 1.2 V, depending on the layer, so only the mean of many is a prediction. A state's shares are as the DFT code divides it among the atoms, and another division would give other shares.", "zero_of_the_shifts": "The blank only adds HfO₂ to HfO₂, which should shift nothing, yet its vacuum step lies 0.41 ± 0.05 V from that of the stack with no layer, for an unknown cause. So the zero of these shifts is unsure by about that much, and those from the blank were mostly more negative than the measured ones.", "threshold_shift_of_all_cells_V": {"mean": -2.973, "standard_error": 0.124, "cells": 98, "mean_from_the_stack_with_no_layer": -2.576}, "r2SCAN": {"vacuum_step_hafnia_less_silica_eV": 1.146, "slab_gap_eV": 2.902, "highest_filled_state_shares": {"O": 0.93, "Si": 0.0, "Hf": 0.04, "Rb": 0.03}, "lowest_empty_state_shares": {"O": 0.69, "Si": 0.26, "Hf": 0.0, "Rb": 0.05}, "threshold_shift_V": -3.037, "largest_force_left_eV_per_angstrom": 0.451, "dopants": {"Rb": {"effective_coordination_number": 4.78, "oxygen_bond_angstrom": 2.865, "share_of_its_oxygens_on_Si": 0.62, "share_of_its_oxygens_on_Hf": 0.43}}, "Si_O_Si_bridges": 43, "oxygens_on_one_Si": 10, "O_O_bonds": 0}, "structure_from_the_learned_potentials": {"cell_angstrom": [10.5, 10.5, 31.0], "elements": "O Si O O O O O O Si Si O O O Si O O O Si O O Si O O O Si Si O Si Si Si Si O O O O O O Si Si O Si O Si O O O O O Si Si O O O Si O O O Si O O Si O Si O O Si Si O O O O O Hf O O O Hf O O O O O O O O O Hf O Hf O O O O O O O Hf O O O O O Hf O Hf O O O Hf O Hf Hf Hf O O O Hf O Hf Hf O O O Hf Hf O Hf O Hf O O Hf O O O Hf O Hf Hf Hf O Hf O O Rb Rb Rb O Rb O Rb Rb Rb Rb O O Rb O Rb O Rb Rb", "tags": "110000110001111101010001101100011000100010010101110001001001010101101000212111222211222212122122111221111212222212121111211221222122111112122111111111111111111111", "positions_angstrom": [[9.504, 4.396, 12.622], [0.719, 1.23, 9.397], [7.84, 9.416, 5.797], [8.157, 5.403, 7.586], [1.144, 0.239, 6.044], [3.814, 4.537, 5.784], [4.75, 10.269, 10.442], [6.92, 0.93, 9.749], [5.002, 1.686, 6.319], [2.759, 5.348, 6.747], [5.724, 2.92, 5.573], [4.489, 4.289, 12.369], [1.603, 0.523, 10.602], [3.677, 2.935, 12.984], [7.061, 4.602, 11.592], [6.319, 10.274, 12.53], [7.448, 3.324, 9.095], [8.63, 5.141, 11.56], [1.737, 1.59, 8.166], [3.355, 3.203, 14.497], [8.158, 5.497, 5.959], [0.932, 2.723, 5.846], [3.029, 6.828, 6.165], [9.205, 4.931, 9.992], [9.707, 8.024, 11.818], [9.995, 9.21, 8.849], [10.069, 8.528, 10.284], [1.15, 1.73, 11.728], [6.322, 9.556, 6.363], [4.019, 7.942, 6.781], [8.679, 4.283, 8.637], [5.109, 5.669, 10.184], [8.648, 9.136, 12.438], [1.177, 5.092, 6.646], [6.14, 9.698, 7.981], [0.122, 8.522, 5.801], [0.401, 1.23, 12.991], [4.744, 5.787, 8.643], [5.435, 4.437, 6.028], [9.903, 0.354, 8.899], [7.031, 8.834, 12.119], [5.652, 0.36, 5.703], [0.051, 3.935, 6.424], [6.45, 7.665, 12.976], [9.838, 3.474, 7.818], [5.271, 3.056, 10.243], [8.956, 8.503, 7.837], [4.583, 1.637, 12.564], [4.733, 0.059, 12.154], [6.239, 2.29, 9.197], [4.578, 7.365, 8.218], [5.369, 8.294, 5.949], [9.338, 4.465, 5.47], [5.331, 7.482, 18.419], [8.583, 6.984, 5.559], [2.973, 9.179, 6.69], [0.264, 2.438, 10.416], [1.333, 9.26, 6.648], [5.412, 1.902, 7.864], [2.342, 2.821, 11.996], [9.041, 8.372, 6.215], [5.302, 6.655, 17.058], [1.845, 1.586, 6.546], [7.752, 2.292, 18.119], [5.596, 4.886, 7.59], [5.535, 4.394, 11.148], [6.153, 9.987, 9.613], [3.397, 1.702, 6.136], [3.686, 9.609, 12.839], [3.217, 5.222, 8.33], [0.969, 8.95, 8.204], [6.674, 5.241, 5.329], [6.568, 7.695, 25.244], [9.368, 6.054, 21.987], [0.024, 5.957, 25.618], [4.176, 2.456, 22.013], [8.177, 2.686, 19.946], [6.627, 2.196, 21.193], [2.466, 9.453, 25.665], [5.271, 9.444, 25.614], [2.785, 4.198, 23.841], [0.065, 4.208, 23.654], [1.833, 8.019, 20.224], [6.663, 6.149, 21.746], [2.467, 5.947, 25.659], [8.041, 0.698, 23.854], [6.567, 0.696, 25.241], [7.713, 9.449, 25.671], [8.071, 6.035, 20.335], [0.072, 0.7, 23.658], [9.614, 1.2, 19.869], [0.017, 2.46, 25.608], [2.79, 0.698, 23.85], [1.65, 3.986, 19.921], [5.322, 7.69, 23.656], [8.043, 7.703, 23.86], [2.84, 9.907, 19.167], [1.39, 5.873, 21.65], [4.494, 6.974, 19.78], [5.314, 4.194, 23.648], [2.461, 2.452, 25.66], [6.881, 4.432, 19.928], [0.259, 4.145, 21.484], [4.11, 5.862, 21.983], [2.838, 2.294, 20.358], [0.073, 7.714, 23.665], [10.142, 6.966, 16.68], [8.037, 4.204, 23.848], [3.905, 5.947, 24.131], [7.708, 2.449, 25.66], [9.155, 5.953, 24.144], [1.317, 4.201, 25.238], [0.707, 7.458, 18.196], [5.32, 0.691, 23.653], [9.387, 4.39, 19.934], [5.27, 5.94, 25.61], [5.497, 0.511, 21.578], [2.608, 1.35, 18.47], [0.282, 7.643, 21.498], [5.373, 7.746, 21.55], [5.266, 2.448, 25.607], [6.571, 9.352, 21.223], [9.747, 7.33, 19.723], [1.323, 7.703, 25.248], [1.318, 0.702, 25.242], [1.83, 0.274, 20.689], [3.906, 9.448, 24.136], [7.713, 5.946, 25.669], [9.15, 2.453, 24.134], [4.12, 4.055, 19.968], [0.023, 9.461, 25.629], [3.901, 2.448, 24.13], [1.386, 2.457, 21.821], [9.83, 9.428, 21.914], [9.343, 2.566, 22.019], [2.801, 5.751, 20.186], [2.149, 6.139, 18.295], [6.563, 4.197, 25.236], [0.102, 0.83, 21.534], [9.159, 9.453, 24.148], [2.791, 7.7, 23.853], [5.483, 4.178, 21.445], [4.145, 9.355, 22.054], [4.673, 9.009, 18.334], [0.728, 5.395, 14.384], [1.51, 9.769, 14.416], [4.366, 7.187, 14.372], [1.466, 9.274, 17.803], [1.41, 4.987, 10.583], [0.506, 7.732, 12.661], [2.59, 8.458, 10.637], [8.306, 1.792, 12.376], [7.658, 4.968, 17.076], [0.165, 1.592, 17.412], [8.71, 6.751, 11.643], [4.388, 0.732, 19.999], [3.652, 4.253, 17.0], [6.885, 7.286, 19.083], [8.189, 9.621, 19.047], [6.925, 8.825, 10.436], [8.202, 8.018, 15.1], [5.377, 1.154, 17.436]]}, "structure_after_r2SCAN": {"cell_angstrom": [10.5, 10.5, 31.0], "elements": "O Si O O O O O O Si Si O O O Si O O O Si O O Si O O O Si Si O Si Si Si Si O O O O O O Si Si O Si O Si O O O O O Si Si O O O Si O O O Si O O Si O Si O O Si Si O O O O O Hf O O O Hf O O O O O O O O O Hf O Hf O O O O O O O Hf O O O O O Hf O Hf O O O Hf O Hf Hf Hf O O O Hf O Hf Hf O O O Hf Hf O Hf O Hf O O Hf O O O Hf O Hf Hf Hf O Hf O O Rb Rb Rb O Rb O Rb Rb Rb Rb O O Rb O Rb O Rb Rb", "tags": "110000110001111101010001101100011000100010010101110001001001010101101000212111222211222212122122111221111212222212121111211221222122111112122111111111111111111111", "positions_angstrom": [[9.457, 4.34, 12.666], [0.727, 1.2, 9.392], [7.84, 9.416, 5.797], [8.157, 5.403, 7.586], [1.144, 0.239, 6.044], [3.814, 4.537, 5.784], [4.796, 10.238, 10.434], [6.931, 0.939, 9.739], [5.002, 1.686, 6.319], [2.759, 5.348, 6.747], [5.724, 2.92, 5.573], [4.481, 4.262, 12.36], [1.594, 0.441, 10.564], [3.721, 2.837, 12.879], [7.055, 4.549, 11.58], [6.367, 10.188, 12.54], [7.448, 3.324, 9.095], [8.624, 5.077, 11.567], [1.737, 1.59, 8.166], [3.245, 2.995, 14.358], [8.158, 5.497, 5.959], [0.932, 2.723, 5.846], [3.029, 6.828, 6.165], [9.23, 4.872, 10.005], [9.725, 7.943, 11.769], [9.995, 9.21, 8.849], [10.036, 8.507, 10.254], [1.212, 1.661, 11.69], [6.322, 9.556, 6.363], [4.019, 7.942, 6.781], [8.679, 4.283, 8.637], [5.108, 5.674, 10.182], [8.678, 9.02, 12.456], [1.177, 5.092, 6.646], [6.14, 9.698, 7.981], [0.122, 8.522, 5.801], [0.489, 1.233, 12.989], [4.744, 5.787, 8.643], [5.435, 4.437, 6.028], [9.903, 0.354, 8.899], [7.058, 8.742, 12.104], [5.652, 0.36, 5.703], [0.051, 3.935, 6.424], [6.393, 7.539, 12.826], [9.838, 3.474, 7.818], [5.248, 3.079, 10.197], [8.956, 8.503, 7.837], [4.767, 1.639, 12.493], [4.802, 0.034, 12.139], [6.237, 2.291, 9.196], [4.578, 7.365, 8.218], [5.369, 8.294, 5.949], [9.338, 4.465, 5.47], [6.321, 6.877, 17.611], [8.583, 6.984, 5.559], [2.973, 9.179, 6.69], [0.292, 2.401, 10.414], [1.333, 9.26, 6.648], [5.412, 1.902, 7.864], [2.457, 2.72, 11.812], [9.041, 8.372, 6.215], [6.295, 6.004, 16.273], [1.845, 1.586, 6.546], [8.586, 1.636, 17.285], [5.596, 4.886, 7.59], [5.524, 4.388, 11.141], [6.193, 9.977, 9.614], [3.397, 1.702, 6.136], [3.678, 9.687, 12.824], [3.217, 5.222, 8.33], [0.969, 8.95, 8.204], [6.674, 5.241, 5.329], [7.507, 7.063, 24.382], [10.308, 5.395, 21.13], [0.963, 5.324, 24.755], [5.126, 1.813, 21.152], [9.102, 2.037, 19.092], [7.571, 1.569, 20.354], [3.405, 8.82, 24.802], [6.21, 8.812, 24.752], [3.724, 3.565, 22.978], [1.004, 3.576, 22.792], [2.755, 7.406, 19.391], [7.6, 5.505, 20.886], [3.406, 5.314, 24.796], [8.98, 0.066, 22.991], [7.506, 0.063, 24.378], [8.652, 8.817, 24.808], [9.024, 5.399, 19.49], [1.01, 0.067, 22.795], [10.614, 0.632, 18.959], [0.956, 1.828, 24.746], [3.73, 0.065, 22.987], [2.596, 3.354, 19.084], [6.26, 7.057, 22.794], [8.982, 7.07, 22.998], [3.822, 9.293, 18.387], [2.317, 5.246, 20.799], [5.411, 6.402, 18.92], [6.253, 3.562, 22.786], [3.4, 1.819, 24.797], [7.825, 3.799, 19.074], [1.185, 3.514, 20.634], [5.044, 5.241, 21.112], [3.777, 1.658, 19.547], [1.012, 7.081, 22.802], [10.933, 6.659, 15.982], [8.976, 3.571, 22.985], [4.844, 5.314, 23.269], [8.647, 1.816, 24.797], [10.094, 5.32, 23.282], [2.256, 3.569, 24.375], [1.66, 6.905, 17.447], [6.259, 0.059, 22.791], [10.335, 3.747, 19.03], [6.209, 5.308, 24.747], [6.455, -0.119, 20.727], [3.507, 0.722, 17.676], [1.202, 7.02, 20.674], [6.341, 7.133, 20.7], [6.205, 1.815, 24.744], [7.53, 8.733, 20.361], [10.668, 6.726, 18.925], [2.262, 7.07, 24.385], [2.256, 0.069, 24.38], [2.782, -0.357, 19.906], [4.845, 8.816, 23.274], [8.652, 5.313, 24.806], [10.09, 1.82, 23.272], [5.06, 3.442, 19.135], [0.962, 8.828, 24.766], [4.84, 1.816, 23.268], [2.31, 1.834, 20.982], [10.756, 8.811, 21.045], [10.265, 1.942, 21.14], [3.733, 5.133, 19.366], [3.01, 5.48, 17.432], [7.502, 3.564, 24.374], [1.025, 0.206, 20.664], [10.098, 8.82, 23.286], [3.73, 7.068, 22.99], [6.43, 3.551, 20.597], [5.092, 8.723, 21.163], [5.71, 8.397, 17.412], [1.234, 5.086, 14.056], [1.414, 9.528, 14.401], [4.475, 7.496, 14.716], [2.635, 8.571, 16.931], [1.414, 4.986, 10.565], [0.574, 7.571, 12.482], [2.661, 8.387, 10.735], [8.394, 1.663, 12.339], [8.514, 4.108, 16.223], [1.412, 2.164, 16.754], [8.706, 6.684, 11.6], [5.361, 0.102, 19.124], [4.825, 3.738, 16.343], [7.846, 6.684, 18.279], [9.159, 9.053, 18.104], [7.006, 8.834, 10.405], [8.42, 7.201, 14.817], [6.228, 0.506, 16.524]]}, "run_times": ["melt and quench of 2 cells with the learned potential PET-MAD, 64 runs (162 atoms): 3,650 to 7,437 s each on 4 vCPUs (AMD EPYC).", "r²SCAN relaxation, 106 runs (162 atoms): 187 to 972 s each on 16 vCPUs (AMD EPYC, Intel Xeon).", "HSE06 single point, 4 runs (162 atoms): 448 to 1,031 s each on 16 vCPUs (AMD EPYC, Intel Xeon).", "r²SCAN relaxation (162 atoms): 435 s on 16 vCPUs (AMD EPYC)."]}